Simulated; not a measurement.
{"formula": "MgRhIrO6", "space_group": "P-31c", "property": "relaxed structure and formation energy", "method": {"name": "r²SCAN", "program": "Our DFT code, and our DFT code for spin–orbit coupling, in r²SCAN's locally collinear form", "known_error": "On oxides and halides in our tests, it missed measured formation enthalpies by 0.07 eV per atom and volumes by 1% on average. Its competing phases and elements may have used any of our builds. Put on one zero, their energies agreed within 0.13 meV per atom in nine of ten, but about one magnetic run in fifty ended in another state."}, "notes": ["A learned potential took the relaxation's first steps, and DFT finished it. No distortion of lower symmetry was looked for, except any that an order of spins or orbitals brings, so the crystal may be unstable against one.", "The values with spin–orbit coupling rest on a further run, with no atom moved and the spins started along c. All the others leave it out. In our tests on six compounds, our DFT code and VASP differed by 0.01 eV per atom on average in the coupling's effect on the formation energy.", "The hull is built from a list of measured and predicted phases of these elements, in the same method. Most of those were relaxed by a learned potential and then loosely by DFT, which in a few left the potential's cell as it was.", "In our tests the cohesive energies of 22 transition metals missed by 0.4 eV per atom on average, and a compound carries its elements' errors in proportion.", "The states at the Fermi level are averaged over about 0.1 eV.", "The formation energy is relative to hcp Mg, fcc Rh, fcc Ir and O₂ molecules.", "Our list of phases has no other structure of this formula, so none was compared.", "Without a U, r²SCAN can turn an insulating oxide or halide with moments into a metal.", "The magnetic orders were compared without spin–orbit coupling, which is strong on Rh and Ir, and can change which is lowest.", "r²SCAN can give a metal moments that are too large, or that the real one lacks, and can choose the wrong order."], "structure": {"cell": {"a": 5.013, "c": 8.417}, "sites": [["Mg", "2c", "1/3", "2/3", 0.25], ["Rh", "2b", 0, 0, 0], ["Ir", "2d", "2/3", "1/3", 0.25], ["O", "12i", 0.0116, 0.3425, 0.6243]], "relaxed_in": "r²SCAN", "before_relaxation": {"source": "a calculated one from the Alexandria database", "space_group": "P-31c", "cell": {"a": 5.079, "c": 8.49}, "sites": [["Mg", "2c", "1/3", "2/3", 0.25], ["Rh", "2b", 0, 0, 0], ["Ir", "2d", "2/3", "1/3", 0.25], ["O", "12i", 0.011, 0.3453, 0.6237]]}}, "values": {"formation_energy_eV_per_atom": -1.216, "energy_above_hull_meV_per_atom": 109, "cohesive_energy_eV_per_atom": 4.7, "band_gap_eV": 0.0, "states_at_fermi_level_per_eV_per_atom": 0.53, "unenhanced_sommerfeld_coefficient_mJ_per_K2_per_mol_of_atoms": 1.24, "density_g_per_cm3": 7.53, "volume_Å3_per_atom": 10.18, "magnetic_order": "ferromagnetic", "kind_of_order_is_decided_in_this_method": true, "net_moment_μB_per_formula_unit": 2.64, "formation_energy_with_spin_orbit_eV_per_atom": -1.229, "band_gap_with_spin_orbit_eV": 0.0, "states_at_fermi_level_with_spin_orbit_per_eV_per_atom": 0.56, "dimensions_of_bonding": 3, "is_polar": false, "nearest_neighbours_Å": {"Ir–O": 1.93, "Rh–O": 1.99, "Mg–O": 2.01}, "neighbours": {"Mg": "6 O at 2.01 Å [MgO₆ octahedron, angles 84 to 95°]", "Rh": "6 O at 1.99 Å [RhO₆ octahedron, angles 85 to 95°]", "Ir": "6 O at 1.93 Å [IrO₆ octahedron, angles 87 to 93°]", "O": "1 Ir at 1.93 Å, 1 Rh at 1.99 Å and 1 Mg at 2.01 Å"}, "shortest_distances_of_other_pairs_Å": {"Mg–Ir": 2.89, "Mg–Rh": 3.58, "Rh–Ir": 3.58}, "lowest_mixture_of_other_formulas": [{"formula": "MgIr2O6", "space_group": "P4_2/mnm", "share_of_atoms": 0.5, "formation_energy_eV_per_atom": -1.348, "structure_is_by_analogy": true}, {"formula": "RhO2", "space_group": "P4_2/mnm", "share_of_atoms": 0.333, "formation_energy_eV_per_atom": -0.956, "structure_is_from": "the Materials Project"}, {"formula": "MgO", "space_group": "Fm-3m", "share_of_atoms": 0.111, "formation_energy_eV_per_atom": -2.973, "structure_is_from": "the Materials Project"}, {"formula": "O2", "space_group": "C2/m", "share_of_atoms": 0.056, "formation_energy_eV_per_atom": -0.028, "structure_is_from": "the Materials Project"}], "energy_above_that_mixture_meV_per_atom": 109}, "notes_on_the_results": {"notes": ["Through its 6 O, Mg shares edges with 3 Ir, and corners with 6 Rh. Through its 6 O, Rh shares corners with 6 Mg and 6 Ir. Through its 6 O, Ir shares edges with 3 Mg, and corners with 6 Rh.", "With spin–orbit coupling, Ir's spin density can point many ways within each atom, and r²SCAN has no unique form for that. The run with it takes the locally collinear form, which follows the spin's direction at each point. The gap and Ir's spin can depend strongly on that choice, and on the code. The projected form, which is our DFT code's default and takes only the spin along one axis, tends to give narrower gaps, and the multicollinear form wider ones. None is known to be the most accurate. We haven't tested this form's energies or densities of states against another code."]}, "run_times": {"relaxation_and_ground_state": ["The learned potential PET-MAD, first guess at the structure, which DFT may not use (18 atoms): 16 s on 4 vCPUs (AMD EPYC).", "Our DFT code, r²SCAN single point, 6 runs (18 atoms): from 12 s (196 k-points, light settings) to 48 s (192 k-points, spin-polarised, light settings) on 4 vCPUs (Intel Xeon), summing to 2.5 min.", "Our DFT code, r²SCAN single point, 13 runs (spin-polarised): from 10 s (18 atoms, 144 k-points, light settings) to 99 s (36 atoms, 300 k-points) on 16 vCPUs (Intel Xeon), summing to 7.9 min.", "Our DFT code, r²SCAN relaxation, 3 runs (spin-polarised): from 26 s (18 atoms, 320 k-points, 6 steps) to 1.8 min (36 atoms, 108 k-points, 6 steps) on 16 vCPUs (Intel Xeon), summing to 2.9 min.", "Our DFT code, r²SCAN single point (18 atoms, 196 k-points, spin-polarised, light settings): 91 s on 4 vCPUs (Intel Xeon).", "Our DFT code, r²SCAN single point with band energies, 3 runs (18 atoms, 600 k-points, spin-polarised): from 12 s (bands at 61 k-points) to 36 s (bands at 151 k-points) on 16 vCPUs, summing to 74 s.", "Our DFT code, r²SCAN single point (18 atoms, 144 k-points, with the density of states on a finer mesh, spin-polarised): 1.8 min on 4 vCPUs (Intel Xeon).", "Our DFT code, r²SCAN+SOC single point (18 atoms, 144 k-points, with the density of states on a finer mesh): 11 min on 4 vCPUs (Intel Xeon).", "Together these used 4.3 vCPU-hours."]}}